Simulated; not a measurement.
{"formula": "LaScSb2", "space_group": "R-3m", "property": "Mössbauer parameters", "of": {"nucleus": "121Sb"}, "method": {"name": "r²SCAN+rVV10", "program": "dft", "known_error": "In our tests its isomer shifts missed 16 measured ones by 0.5 mm/s on average, and its quadrupole couplings missed 83 measured ones of various elements, three of them Sb's, by 10% in the median."}, "notes": ["The parameters are for atoms at rest. Velocities are for the γ ray of 37.13 keV. The coupling is eQVzz, for the ground level's tabulated quadrupole moment Q of −543 mb (Stone, IAEA, INDC(NDS)-0833, 2021).", "The isomer shift is against InSb, from the density at the nucleus by a straight line that is fitted to the measured shifts of 16 sites. In our tests that line put InSb itself at +0.47 mm/s, and not at zero. How well it ranks similar crystals hasn't been tested.", "Spin–orbit coupling is left out, which can move the gradients at and beside Sb. In our tests it moved some heavy elements' by next to nothing, and Bi's in Bi₂Se₃ by over half."], "structure": {"cell": {"a": 4.396, "c": 21.336}, "sites": [["La", "3a", 0, 0, 0], ["Sc", "3b", 0, 0, 0.5], ["Sb", "6c", 0, 0, 0.2405]], "relaxed_in": "r²SCAN+rVV10", "starting_structure": "a calculated one from the Alexandria database"}, "values": {"sites": {"Sb": {"isomer_shift_mm_per_s": 1.09, "quadrupole_coupling_mm_per_s": -0.36, "Vzz_1e21_V_per_m2": 0.81, "asymmetry": 0, "Vzz_axis": "along c"}}}, "ground_state": {"method": "r²SCAN+rVV10", "program": "dft", "energy_above_hull_meV_per_atom": 30, "magnetic_order": "none"}, "notes_on_the_results": {"notes": ["By Löwdin's projections, Sb's valence shell holds 1.58 s and 3.98 p electrons, of which the p orbital along the axis of Vzz holds 1.31 electrons, and the two across it 1.33 each on average. These counts move charge from anions to cations, so they compare only between sites with like neighbours, and to about 0.03 electron. In our tests an imbalance of under 0.2 electron followed the gradient poorly. In a few test crystals an s electron was worth about −19 mm/s of shift, and a p electron +1."]}, "run_times": {"this_property": ["r²SCAN+rVV10 single point with electric field gradients, 2 runs (4 atoms): 11 s (4,000 k-points) and 20 s (8,788 k-points) on 16 vCPUs (AMD EPYC).", "r²SCAN+rVV10 single point (4 atoms, 2,048 k-points): 22 s on 4 vCPUs (AMD EPYC).", "Together these used 9.7 vCPU-minutes."]}}